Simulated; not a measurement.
{"formula": "K2SbBr5", "space_group": "C2", "property": "refractive index and optical absorption", "method": {"name": "r²SCAN+rVV10 by independent particles, moved to HSE06's gap, without excitons, local fields, phonons or spin–orbit coupling", "program": "dft", "known_error": "In our tests on 54 crystals with direct gaps over 1.2 eV, it missed the refractive index measured below the gap by 3% on average, while Abbe numbers were about a quarter too high, and absorption near the edge was often only half the measured."}, "notes": ["If p, d or f levels of Sb form a band edge, spin–orbit coupling mixes them, which can shrink the spread between polarisations.", "The onsets share the error of HSE06's gap. In our tests on 31 oxides and halides of Zn, Cd, Ga, In, Ge, Sn or Sb, HSE06's gap was nearly always narrower than the measured one, by 0.55 eV on average.", "Coordinates of k are in the reciprocal axes of the conventional cell.", "The remaining notes are on the crystal's structure and ground state.", "The gap of a halide in r²SCAN+rVV10 is typically 25 to 35% too narrow, by our tests."], "caution": "Some of these results are doubtful; see the notes after them.", "structure": {"cell": {"a": 13.383, "b": 6.072, "c": 9.346, "beta": 121.99}, "sites": [["K", "4c", 0.209, 0, 0.7386], ["Sb", "2a", 0, 0.0012, 0], ["Br", "2a", 0, 0.4321, 0], ["Br", "4c", 0.056, 0.9988, 0.3313], ["Br", "4c", 0.2409, 0.0011, 0.1235]], "relaxed_in": "r²SCAN+rVV10", "starting_structure": "a calculated one from the Alexandria database"}, "values": {"refractive_index_at_long_wavelengths": 1.89, "electronic_permittivity": 3.59, "refractive_index_at_589_nm": 2.07, "refractive_index_at_589_nm_by_polarisation": {"at 13° from a": 1.99, "at 19° from c": 2.01, "along b": 2.22}, "birefringence_at_long_wavelengths": 0.024, "birefringence_at_589_nm": 0.23, "abbe_number": null, "onset_of_direct_absorption_at_1_per_μm_eV": 2.36, "onset_above_band_gap_eV": 0.03, "onset_of_direct_absorption_at_10_per_μm_eV": 2.42, "direct_absorption_at_589_nm_per_μm": 0, "efficiency_of_an_ideal_solar_cell_0.5_μm_thick_by_direct_absorption_percent": 14.2}, "ground_state": {"method": "r²SCAN+rVV10", "program": "dft", "energy_above_hull_meV_per_atom": 69, "magnetic_order": "none"}, "notes_on_the_results": {"notes": ["Every transition is moved up by 0.44 eV, which makes the least direct gap 2.36 eV, as in HSE06. The band gap in HSE06 is 2.33 eV, and without phonons nothing is absorbed between the two.", "The transition across r²SCAN+rVV10's least direct gap, at the zone-boundary point k = (0.5, 0.5, −0.5), is allowed: its Kane energy 2|p|²/m is 1.07 eV, as a mean over polarisations.", "Some polarisation reaches 1 per μm at 2.36 eV, and at 3.31 eV all of them do, a spread of 0.95 eV. The first polarisation lies along b and the last nearly perpendicular to the bc plane, 90° apart.", "Up to 9 eV, the mean ε₂, smoothed by 0.1 eV, has peaks of 1.7 at 2.5 eV, 5.6 at 4.5 eV and 6.1 at 5.8 eV.", "The mean index doesn't rise from 656 nm to 486, where it is 2.01 and 1.80, so it has no Abbe number.", "Sunlight (AM1.5G) offers 8.5 mA/cm² above the band gap of 2.33 eV, of which a film 500 nm thick on a mirror, with no reflection at its front, absorbs 7.6. With only the radiative loss of a perfect absorber with that gap, a film's efficiency would be 14.2%.", "Spin–orbit coupling, which is left out, narrows the least direct gap by 0.06 eV, and may move the onsets by as much."]}, "run_times": {"this_property": ["HSE06 single point with band energies (8 atoms, 30 k-points, bands at 4 k-points): 20 s on 16 vCPUs (AMD EPYC).", "r²SCAN+rVV10 single point with independent-particle optics (8 atoms, 60 k-points, 88 bands, k·p interpolation between the k-points): 2.0 min on 4 vCPUs (Intel Xeon).", "r²SCAN+rVV10 single point with independent-particle optics (8 atoms, 60 k-points, 1 k-point for the optics, 18 empty bands): 95 s on 4 vCPUs (Intel Xeon).", "Together these used 20 vCPU-minutes."]}}